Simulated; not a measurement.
{"formula": "SrCa7Mn7TiO23", "space_group": "P1", "property": "Bader charges", "method": {"name": "r²SCAN+U (U = 1.7 eV on Mn and 1.4 eV on Ti), with Bader's analysis of the density", "program": "our DFT code", "known_error": "In our tests on over 100 crystals, our DFT code's and VASP's mean charges of an element differed by 0.01 e in the median, and by about 0.3 e at most, in perchlorates, where our DFT code's match a calculation with all the electrons."}, "notes": ["Sites are numbered by element in the order of the structure's list, and are given only where an element's atoms differ by 0.05 e or more.", "A Bader charge is not an oxidation state: in a salt it's usually smaller, and in an alloy it also counts how the atoms share the space.", "Our own script averages the atoms' charges, and gives any maximum of the density on a bond between two like atoms of a non-metal or metalloid to those atoms.", "Electrons between the atoms, as in an electride, count as an atom's unless the density has a maximum there.", "The remaining notes are on the crystal's structure and ground state.", "r²SCAN+U can choose the wrong magnetic order, or give one to a crystal that really has none."], "caution": "The crystal's structure or ground state is in some doubt; see the notes after the results.", "values": {"mean_charges_e": {"Sr": 1.59, "Ca": 1.6, "Mn": 1.94, "Ti": 2.26, "O": -1.25}, "charges_of_unlike_sites_e": {"Mn1": 1.99, "Mn2": 1.98, "Mn3": 1.72, "Mn4": 1.98, "Mn5": 1.97, "Mn6": 1.97, "Mn7": 1.99, "O1": -1.24, "O2": -1.23, "O3": -1.29, "O4": -1.26, "O5": -1.24, "O6": -1.25, "O7": -1.27, "O8": -1.3, "O9": -1.28, "O10": -1.22, "O11": -1.22, "O12": -1.23, "O13": -1.23, "O14": -1.25, "O15": -1.27, "O16": -1.23, "O17": -1.23, "O18": -1.24, "O19": -1.25, "O20": -1.24, "O21": -1.24, "O22": -1.23, "O23": -1.22}, "mean_basin_volumes_Å3": {"Sr": 15.2, "Ca": 11.2, "Mn": 7.2, "Ti": 7.8, "O": 12.1}}, "structure": {"cell": {"a": 7.507, "b": 7.543, "c": 7.571, "alpha": 89.95, "beta": 89.96, "gamma": 89.52}, "sites": [["Sr", "1a", 0, 0, 0], ["Ca", "1a", 0.0164, 0.5156, 0.4902], ["Ca", "1a", 0.0229, 0.027, 0.4962], ["Ca", "1a", 0.4955, 0.4844, 0.0005], ["Ca", "1a", 0.5163, 0.0015, 0.0007], ["Ca", "1a", 0.5253, 0.0346, 0.4964], ["Ca", "1a", 0.5498, 0.5076, 0.4955], ["Ca", "1a", 0.9876, 0.4733, 0.9983], ["Mn", "1a", 0.2613, 0.2579, 0.7512], ["Mn", "1a", 0.2612, 0.2594, 0.2476], ["Mn", "1a", 0.2641, 0.7529, 0.2518], ["Mn", "1a", 0.7594, 0.7565, 0.2469], ["Mn", "1a", 0.7595, 0.2567, 0.249], ["Mn", "1a", 0.7598, 0.2568, 0.7469], ["Mn", "1a", 0.7619, 0.7561, 0.7498], ["Ti", "1a", 0.2704, 0.7459, 0.7246], ["O", "1a", 0.0101, 0.2299, 0.2238], ["O", "1a", 0.0107, 0.2283, 0.775], ["O", "1a", 0.0119, 0.7876, 0.7147], ["O", "1a", 0.0116, 0.7894, 0.2885], ["O", "1a", 0.2247, 0.2834, 0.4996], ["O", "1a", 0.2246, 0.5091, 0.1981], ["O", "1a", 0.2281, 0.508, 0.8005], ["O", "1a", 0.2916, 0.0042, 0.7286], ["O", "1a", 0.2939, 0.0046, 0.2748], ["O", "1a", 0.2974, 0.2226, 0.9991], ["O", "1a", 0.3039, 0.6961, 0.5025], ["O", "1a", 0.5092, 0.293, 0.2799], ["O", "1a", 0.5092, 0.2937, 0.7158], ["O", "1a", 0.5093, 0.7276, 0.191], ["O", "1a", 0.5111, 0.7273, 0.8018], ["O", "1a", 0.7098, 0.7807, 0.4982], ["O", "1a", 0.7256, 0.0065, 0.7765], ["O", "1a", 0.7266, 0.0072, 0.2209], ["O", "1a", 0.7333, 0.2848, 0.998], ["O", "1a", 0.7828, 0.2237, 0.498], ["O", "1a", 0.7915, 0.507, 0.2798], ["O", "1a", 0.7947, 0.5072, 0.713], ["O", "1a", 0.8115, 0.7278, 0.9983]], "relaxed_in": "r²SCAN+U (U = 1.7 eV on Mn and 1.4 eV on Ti)", "starting_structure": "a calculated one from the Materials Project"}, "ground_state": {"method": "r²SCAN+U", "program": "our DFT code", "energy_above_hull_meV_per_atom": 46, "magnetic_order": "ferromagnetic", "kind_of_order_is_decided_in_this_method": false}, "notes_on_the_results": {"notes": ["The remaining notes are on the crystal's structure and ground state.", "The crystal's relaxation began in space group Cm with 39 atoms in the primitive cell, and didn't keep that symmetry.", "The magnetic order is undecided, since the lowest states are too close to rank with confidence.", "The ground state's Fermi level lies about 0.6 eV above a gap of about 0.4 eV, with 1 electron between them for every 39 atoms.", "The crystal comes out as a metal with its U, which suits insulators: a U favours moments, and an order of charges or orbitals that would open a gap can be missed."]}, "run_times": {"this_property": ["Our DFT code, r²SCAN+U single point with Bader charges (39 atoms, 200 k-points, spin-polarised): 12 min on 16 vCPUs (Intel Xeon)."]}}